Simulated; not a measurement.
{"formula": "Rb2B2Se7", "space_group": "C2/c", "property": "relaxed structure and formation energy", "method": {"name": "r²SCAN+rVV10", "program": "dft", "known_error": "On compounds with a large volume per atom in our tests, it missed measured formation enthalpies by 0.06 eV per atom and volumes by 1.7% on average. Its competing phases and elements may have used one too. Put on one zero, their energies agreed within 0.13 meV per atom in nine of ten, but about one magnetic run in fifty ended in another state."}, "notes": ["A learned potential took the relaxation's first steps, and DFT finished it. No distortion of lower symmetry was looked for, except any that an order of spins or orbitals brings, so the crystal may be unstable against one.", "The hull is built from a list of measured and predicted phases of these elements, in the same method. Most of those were relaxed by a learned potential and then loosely by DFT, which in a few left the potential's cell as it was.", "A label such as Se1 counts that element's sites, in the structure's order.", "The formation energy is relative to bcc Rb, α-rhombohedral B and trigonal Se.", "Our list of phases has no other structure of this formula, so none was compared.", "The gap in r²SCAN+rVV10 is typically 20 to 30% too narrow, by our tests."], "structure": {"cell": {"a": 15.723, "b": 7.248, "c": 12.388, "beta": 121.09}, "sites": [["Rb", "8f", 0.1046, 0.2312, 0.0197], ["B", "8f", 0.1161, 0.2709, 0.3487], ["Se", "4e", 0, 0.4539, 0.25], ["Se", "8f", 0.0817, 0.014, 0.2671], ["Se", "8f", 0.1301, 0.2917, 0.5218], ["Se", "8f", 0.228, 0.3851, 0.3337]], "relaxed_in": "r²SCAN+rVV10", "before_relaxation": {"source": "a measured one from the Crystallography Open Database", "space_group": "C2/c", "cell": {"a": 15.769, "b": 7.314, "c": 12.414, "beta": 121.43}, "sites": [["Rb", "8f", 0.1046, 0.2336, 0.0202], ["B", "8f", 0.1152, 0.274, 0.3495], ["Se", "4e", 0, 0.4535, 0.25], ["Se", "8f", 0.0816, 0.0185, 0.269], ["Se", "8f", 0.1321, 0.2924, 0.5242], ["Se", "8f", 0.2281, 0.3856, 0.3357]]}}, "values": {"formation_energy_eV_per_atom": -0.617, "energy_above_hull_meV_per_atom": 0, "cohesive_energy_eV_per_atom": 3.63, "band_gap_eV": 2.11, "gap_is_direct": false, "least_direct_gap_eV": 2.19, "density_g_per_cm3": 4.1, "volume_Å3_per_atom": 27.48, "magnetic_order": "none", "dimensions_of_bonding": 3, "is_polar": false, "nearest_neighbours_Å": {"B–Se": 2.04, "Rb–Se": 3.4}, "neighbours": {"Rb": "9 Se at 3.40 to 3.81 Å [1 more Se at 4.28 Å]", "B": "4 Se (2 at 2.04, 1 at 2.05 and 1 at 2.07 Å)", "Se1": "2 B at 2.07 Å (100° apart) and 2 Rb at 3.66 Å", "Se2": "1 B at 2.05 Å, 1 Se at 2.38 Å (B–Se–Se 94°) and 3 Rb (1 at 3.45, 1 at 3.63 and 1 at 3.69 Å)", "Se3": "1 B at 2.04 Å, 1 Se at 2.39 Å (B–Se–Se 107°) and 3 Rb (2 at 3.48 and 1 at 3.81 Å)", "Se4": "1 B at 2.04 Å, 1 Se at 2.39 Å (B–Se–Se 103°) and 2 Rb at 3.40 and 3.51 Å"}, "shortest_distances_of_other_pairs_Å": {"Rb–B": 4.0}, "lowest_mixture_of_other_formulas": [{"formula": "RbBSe3", "space_group": "P2_1/c", "share_of_atoms": 0.909, "formation_energy_eV_per_atom": -0.666, "structure_is_from": "the Materials Project"}, {"formula": "Se", "share_of_atoms": 0.091}], "energy_above_that_mixture_meV_per_atom": -12}, "measured": ["Measured at an unlisted temperature: a = 15.769 Å, b = 7.314 Å, c = 12.414 Å and β = 121.43° (Lindemann et al., Zeitschrift für anorganische und allgemeine Chemie, 2001; COD 1510813). The relaxed volume is 1.0% smaller. In the measured cell, the relaxed fractional coordinates put every atom within 0.05 Å of its measured place.", "Measured: volume 27.76 Å³/atom (diffraction)."], "notes_on_the_results": {"notes": ["Through its 4 Se, B shares a corner with 1 B (B–Se–B 100°). That count leaves out Rb.", "The relaxed crystal is itself among the listed phases, one from the Materials Project, and the Materials Project or the COD lists a sample in its space group.", "No moments survive from a start with parallel spins.", "The band gap is indirect, from Γ to a point near k = (1, 0.33, 0). The least direct gap lies at a point near k = (1, 0.13, 0). Here k is in the reciprocal axes of the conventional cell."]}, "run_times": {"relaxation_and_ground_state": ["r²SCAN+rVV10 single point, 2 runs (22 atoms): 16 s (18 k-points, spin-polarised) and 19 s (60 k-points) on 16 vCPUs (AMD EPYC).", "r²SCAN+rVV10 relaxation (22 atoms, 18 k-points, 7 steps): 27 s on 16 vCPUs (AMD EPYC).", "r²SCAN+rVV10 single point with band energies, 2 runs (22 atoms, 24 k-points): 15 s (bands at 42 k-points) and 20 s (bands at 52 k-points) on 16 vCPUs (AMD EPYC).", "Together these used 26 vCPU-minutes."]}}